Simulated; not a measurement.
{"fragment": "CHNH2", "formula": "CH3N", "face": "Pt(111)", "about": "Part of a network of reactions for the thermal atomic layer deposition of Pt on itself. The slab was cut from the crystal at rev-vdW-DF2's lattice (a = 3.954 Å), and is 6.8 Å thick, with its lowest 50% of atoms held. In rev-vdW-DF2's tests of this slab with Cl, CO and an adatom, a finer k-mesh than the energies' moved an energy of adsorption by up to 0.02 eV (1.5%), a wider cell (where the site was the same) by 0.03 eV (1.7%), and more held layers by 0.04 eV (2.7%), where the percentages are of those energies' mean size.", "method": "Plane-wave PAW DFT. rev-vdW-DF2 made the structures and vibrations, from starts that learned potentials proposed, and r²SCAN+rVV10, optB88-vdW and RPBE are single points on those structures. optB88-vdW is close kin to rev-vdW-DF2, so their agreement shows little, and RPBE has no dispersion, so it binds large fragments too weakly. A star marks what is adsorbed. Each fragment is alone in its cell on a clean face, where a film that grows is crowded and rough. Energies are electronic, with no zero-point energy unless they say so. The slab is Pt76, with its lowest 38 atoms held, in a cell of 1.29 nm² by 25 Å, with a dipole correction. Its k-mesh is 2×2 shifted for structures and 3×3 shifted for energies, which are extrapolated from a Gaussian smearing of 0.2 eV. Each energy had a search for lower electronic states. rev-vdW-DF2's also tested for a magnet, and the other methods have spin only where it found one. Free molecules and solids were relaxed in rev-vdW-DF2 too, in cells and meshes of their own, and each method has one cutoff for them and the slab. Atoms count as bonded within 1.22 times the sum of their covalent radii plus 0.1 Å, and hollows of different stacking aren't told apart. Wavenumbers are with the slab held still, so by the reduced mass the stretch of a bond to one of its atoms is too low, by up to about half where that atom is much the lighter.", "search": "The learned potential PET-MAD relaxed 40 starts, which were made by docking it at random sites. It then tried 16 changes to the lowest. Another learned potential relaxed 96 more starts. DFT relaxed 4 of the proposed structures.", "known_errors": ["Against 9 binding energies of H, O and small molecules on Ru, Rh and Ir, derived from measurements, the mean absolute error was 0.33 eV (29% of the mean size) in rev-vdW-DF2, 0.49 (43%) in r²SCAN+rVV10, 0.33 (29%) in optB88-vdW and 0.29 (25%) in RPBE. In rev-vdW-DF2, all of them were too strong. RPBE's error is mostly that of NH₃ and two alkanes, which it binds too weakly or not at all. In rev-vdW-DF2, 7 differences between them of over 0.2 eV (0.61 on average) were 25% off, and 100% had the right sign. So rev-vdW-DF2 missed our pass mark (0.2 eV and 25%, with differences under 50% off and 85% right in sign). Trends between faces are barely tested. No measured case had a halogen, a precursor or a large ligand, or was on Mo or a compound.", "A random 75 early fragments were searched again, about three times as hard and from another seed. In rev-vdW-DF2 that found a state over 0.1 eV lower (3% of a mean formation energy) in 6 of them, by at most 0.8 eV. The larger ones among them had had about 50 to 65 starts on PET-MAD, where later ones have 112."], "formation_energy_eV": {"reaction": "CH4(g) + NH3(g) → CHNH2* + 2 H2(g)", "rev-vdW-DF2": 0.48, "r²SCAN+rVV10": 0.39, "optB88-vdW": 0.56, "RPBE": 1.46, "range": "1.07 eV, 148% of their mean size (0.17 eV without RPBE)", "signs": "agree"}, "in_rev-vdW-DF2": {"bonded": "C to 2 Pt; N to 1 Pt", "bonds_to_the_slab_Å": {"C1–Pt(s)": [2.03, 2.03], "N3–Pt(s)": [2.12]}, "own_bonds_Å": {"C1–H2": 1.1, "C1–N3": 1.47, "N3–H4": 1.03, "N3–H5": 1.03}, "bader_charge_e": 0.09, "bader_charges_e": {"C1": 0.14, "H2": 0.07, "N3": -0.94, "H4": 0.4, "H5": 0.4}, "work_function_eV": {"clean": 5.95, "with_it": 5.1}, "d_band_centre_of_the_bonded_atoms_when_clean_eV": -2.18, "largest_move_of_a_slab_atom_Å": 0.19, "wavenumbers_cm-1": "216 263 425 439 578 671 744 950 977 1107 1194 1534 2962 3302 3385", "poses_and_their_eV_above_it_on_the_structures_mesh": [["C to 2 Pt; N to 1 Pt", 0.0], ["C to 1 Pt", 0.1], ["C to 1 Pt", 0.11], ["C to 2 Pt", 0.23]], "structure_Å": "C1 0.00 0.00 1.56; H2 0.42 -0.57 2.40; N3 -0.84 1.13 1.97; H4 -1.68 0.84 2.50; H5 -0.32 1.85 2.50; Pt(s) -0.92 -1.11 0.13; Pt(s) 1.32 0.56 0.12; Pt(s) -1.37 1.84 0.05"}, "run_times": ["a search for a fragment's poses with the learned potential PET-MAD (81 atoms): 250 s on 16 vCPUs (Intel Xeon).", "relaxations with a learned potential, and not DFT (81 atoms): 9 s on one shared H100.", "rev-vdW-DF2 relaxation of a slab, 5 runs (76 to 81 atoms): 85 to 786 s each on 16 vCPUs (AMD EPYC, Intel Xeon).", "rev-vdW-DF2 single point on a slab, with a search for lower electronic states, 3 runs (76 to 81 atoms): 26 to 482 s each on 16 vCPUs (AMD EPYC).", "r²SCAN+rVV10 single point on a slab, with a search for lower electronic states, 2 runs (76 to 81 atoms): 201 s each on 16 vCPUs (AMD EPYC).", "optB88-vdW single point on a slab, with a search for lower electronic states, 2 runs (76 to 81 atoms): 106 to 168 s each on 16 vCPUs (AMD EPYC, Intel Xeon).", "RPBE single point on a slab, with a search for lower electronic states, 2 runs (76 to 81 atoms): 69 to 88 s each on 16 vCPUs (AMD EPYC, Intel Xeon).", "rev-vdW-DF2 force constants of an adsorbate by finite differences in the DFT code (81 atoms): 2,577 s on 16 vCPUs (Intel Xeon)."]}